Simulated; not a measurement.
{"formula": "Ca5LaS6", "space_group": "C2/m", "property": "electric field gradients and quadrupole couplings", "method": {"name": "r²SCAN", "program": "dft", "known_error": "In our tests on 74 crystals, 83 quadrupole couplings of various elements lay typically 10% from the measured ones, and within 25% four times in five, though small ones can be far off."}, "caution": "Some of these results are doubtful; see the notes after them.", "values": {"sites": null}, "structure": {"cell": {"a": 7.017, "b": 12.149, "c": 7.013, "beta": 109.46}, "sites": [["Ca", "2a", 0, 0, 0], ["Ca", "4g", 0, 0.3331, 0], ["Ca", "4h", 0, 0.1667, 0.5], ["La", "2d", 0, 0.5, 0.5], ["S", "4i", 0.2468, 0, 0.753], ["S", "8j", 0.247, 0.1688, 0.2477]], "relaxed_in": "r²SCAN", "starting_structure": "a calculated one from the Alexandria database"}, "ground_state": {"method": "r²SCAN", "program": "dft", "energy_above_hull_meV_per_atom": 40, "magnetic_order": "none"}, "notes_on_the_results": {"notes": ["The gradients are for atoms at rest. Vzz is the tensor's principal value of largest size, in 10²¹ V/m², and η its asymmetry. C_Q is the size of eQVzz/h, for ¹³⁹La, which has spin 7/2 and Q = +206 mb (Stone, IAEA, INDC(NDS)-0833, 2021). A site's number counts its element's sites in the structure's order. None is given as a value, since a gradient at La didn't settle.", "The gradient at La didn't settle, since its Vzz of about +0.17 changes by 0.08 on a coarser mesh of k-points.", "Vzz at other sites: Ca1 −0.43, Ca2 +0.23, Ca3 −0.09, S1 −0.86, S2 −0.85.", "At another element's site that isn't called unsure, a coarser mesh of k-points may change the gradient by up to a quarter, or by 0.04 × 10²¹ V/m² where it is small.", "The remaining notes are on the crystal's structure and ground state.", "The ground state's Fermi level lies about 0.7 eV above a gap of about 2.6 eV, with 1 electron between them for every 12 atoms."]}, "run_times": {"this_property": ["r²SCAN single point with electric field gradients, 2 runs (12 atoms): 12 s (288 k-points) and 16 s (9×9×9 k-mesh) on 16 vCPUs (AMD EPYC)."]}}